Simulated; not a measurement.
{"formula": "Li5La5Si4N12", "space_group": "P-4b2", "property": "point defect", "of": {"defect": "La on Li's site", "site": ["Li", "8i", 0.1153, 0.293, 0.1443]}, "method": {"name": "HSE06 supercell at one k-point, with the atoms held where r²SCAN left them after a search in PBEsol, and corrected for its size", "program": "VASP 6.6.1, with our DFT code for the band gap and the permittivities, and pydefect 0.10.1 for the correction"}, "notes": ["Charges from +2 to 0 were calculated, in a supercell of 104 atoms whose images lie 11.2 Å apart. There, at one mean-value k-point, away from Γ, VASP relaxed eleven defect structures with PBEsol, and then, with r²SCAN, the best at each charge that the defect held. A relaxation stops, often at its first step in the second functional, once it is predicted to gain under 4 meV more in the first or 8 meV in the second, and that gain is counted. One that runs out of steps may have up to 50 meV left. The size correction (after Kumagai and Oba) uses a static permittivity of 17.3 to 18.5 by axis. Of two sites it is on the one that is lowest at a charge of +2, by 0.66 eV in PBEsol. Its other charges were started only there, and on another site its levels may differ.", "VASP then ran HSE06 on four of the defect's structures and on the perfect cell, with the atoms held. Those are the states that were stable in r²SCAN or might become so, with any other spin that lay lowest in PBEsol but that neither of the two could hold, and the hybrid hasn't tested any other charge. The valence-band top is the perfect cell's highest level, moved by r²SCAN's step from its k-point to the true top, and the gap of 3.5 eV is HSE06's by our DFT code.", "Only the nearest neighbours are listed, so longer bonds may be left out.", "The remaining notes are on the crystal's structure and ground state.", "The gap in r²SCAN is typically 20 to 30% too narrow, by our tests."], "caution": "Some of these results are doubtful; see the notes after them.", "structure": {"cell": {"a": 11.043, "c": 5.586}, "sites": [["Li", "2c", 0, 0.5, 0], ["Li", "8i", 0.1153, 0.293, 0.1443], ["La", "2d", 0, 0.5, 0.5], ["La", "8i", 0.1178, 0.8773, 0.2672], ["Si", "8i", 0.1105, 0.7323, 0.7628], ["N", "4g", 0.2128, 0.7128, 0], ["N", "4h", 0.1722, 0.6722, 0.5], ["N", "8i", 0.0301, 0.3325, 0.8051], ["N", "8i", 0.1062, 0.8909, 0.734]], "relaxed_in": "r²SCAN", "starting_structure": "a calculated one from the Materials Project"}, "values": {"host_band_gap_eV": 3.54, "stable_charges": null, "transition_levels": [{"charges": "+2/+1", "above_valence_band_eV": null, "below_conduction_band_eV": null}, {"charges": "+1/0", "above_valence_band_eV": null, "below_conduction_band_eV": null}]}, "ground_state": {"method": "r²SCAN", "program": "our DFT code", "energy_above_hull_meV_per_atom": 0, "magnetic_order": "none"}, "notes_on_the_results": {"notes": ["The study in r²SCAN has these doubts. At a charge of +1 the electron settles on La, whose empty 4f levels r²SCAN puts too low, so that charge's energy and levels aren't settled. Whether a charge more negative than +1 is stable isn't known, since that turns on an energy that this method can't give. The hybrid ran only on its structures, so a level beside a charge of +1 isn't settled here either.", "As the Fermi level rises through the gap, the defect's charge seems to go from +2 to +1, then 0. (+2/+1) isn't settled, and came out 2.79 eV above the valence-band top and 0.75 eV below the conduction-band bottom. (+1/0) isn't settled, and came out 3.01 eV above the valence-band top and 0.53 eV below the conduction-band bottom. No negative state was found to be stable in the gap.", "Counting from the valence-band top, the study from r²SCAN's energies, in the same gap, has (+2/+1) at 2.55 eV; (+1/0) unsettled at 3.28 eV. That study's energy at a charge of +1 isn't plain r²SCAN's, whose self-interaction tends to spread a carrier. The trapped electron's energy is taken from its orbital, as calculated in the same structure without that carrier. Not all of that study's levels are settled.", "At a charge of +2, it has 3 N at 2.26 to 2.43 Å, where Li had 4 N at 2.06 to 2.24 Å and 1 Li at 2.16 Å (of which 1 Li is now 2.81 Å away and 1 N is now 2.91 Å away), and lies 0.7 Å off the site. At a charge of +1, with one unpaired electron and 49% of the atoms' spin on two La, it has 3 N at 2.30 to 2.50 Å, where Li had 4 N at 2.06 to 2.24 Å and 1 Li at 2.16 Å (of which 1 Li is now 2.84 Å away and 1 N is now 2.97 Å away), and lies 0.8 Å off the site. At a charge of 0, it has 3 N at 2.33 to 2.54 Å, where Li had 4 N at 2.06 to 2.24 Å and 1 Li at 2.16 Å (of which 1 Li is now 2.85 Å away and 1 N is now 3.00 Å away), and lies 0.8 Å off the site.", "With self-interaction taken out, the study in r²SCAN traps an electron 0.99 eV from the conduction-band bottom, at a charge of +1. Methods can differ by half an eV or more on such a carrier, even on one structure.", "Where La has a partly filled d or f shell, its levels are less sure, since its structures and spins come from semilocal functionals, and a hybrid too can misplace such a shell. Much of the conduction-band bottom lies on La, whose 4f levels r²SCAN misplaces, so the defect's levels are less sure than usual. No run was made at a negative charge, since the search stops where PBEsol shows no level of the defect's own for more electrons, so such a state isn't ruled out.", "HSE06 often makes so wide a gap too narrow, by a few tenths of an eV or, in the widest, by over 2 eV, so levels may lie further from one edge or both than is given, and one just inside the true gap may be missed."], "on_the_method": {"known_error": "This sort of defect wasn't checked systematically, but donors' levels deeper than 0.1 eV were 0.3 eV from measured ones on average, and anion vacancies' 0.5 eV."}}, "run_times": {"this_property": ["Our DFT code, r²SCAN single point (52 atoms, 12 k-points): 20 s on 4 vCPUs (Intel Xeon).", "Our DFT code, HSE06 single point with band energies (52 atoms, 12 k-points, bands at 2 k-points): 3.7 min on 32 vCPUs (Intel Xeon).", "Our DFT code, r²SCAN single point with band energies (52 atoms, 32 k-points, bands at 4 k-points): 20 s on 16 vCPUs (Intel Xeon).", "Our DFT code, r²SCAN DFPT Γ-point phonons, permittivity and Born charges with their ground state (52 atoms, 24 k-points, further k-points of its own for the field's response): 1.8 min on 16 vCPUs (AMD EPYC).", "pydefect, finite-size charge corrections, 17 runs: 2 to 10 s each on 4 vCPUs (AMD EPYC), summing to 72 s.", "Its runs, timed or not, include those on the perfect crystal, and the semilocal search for the defect's structures."]}}